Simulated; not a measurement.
{"formula": "Li2NbO3", "space_group": "C2/m", "property": "Bader charges", "method": {"name": "r²SCAN, with Bader's analysis of the density", "program": "our DFT code", "known_error": "In our tests on over 100 crystals, our DFT code's and VASP's mean charges of an element differed by 0.01 e in the median, and by about 0.3 e at most, in perchlorates, where our DFT code's match a calculation with all the electrons."}, "notes": ["A Bader charge is not an oxidation state: in a salt it's usually smaller, and in an alloy it also counts how the atoms share the space.", "Our own script averages the atoms' charges, and gives any maximum of the density on a bond between two like atoms of a non-metal or metalloid to those atoms."], "values": {"mean_charges_e": {"Li": 0.9, "Nb": 2.34, "O": -1.38}, "mean_basin_volumes_Å3": {"Li": 3.0, "Nb": 10.0, "O": 13.8}}, "structure": {"cell": {"a": 5.215, "b": 8.829, "c": 5.223, "beta": 107.83}, "sites": [["Li", "2a", 0, 0, 0], ["Li", "2d", 0, 0.5, 0.5], ["Li", "4g", 0, 0.3435, 0], ["Nb", "4h", 0, 0.1494, 0.5], ["O", "4i", 0.2538, 0, 0.7631], ["O", "8j", 0.237, 0.1733, 0.2733]], "relaxed_in": "r²SCAN", "starting_structure": "a calculated one from the Open Quantum Materials Database"}, "ground_state": {"method": "r²SCAN", "program": "our DFT code", "energy_above_hull_meV_per_atom": 76, "magnetic_order": "none"}, "notes_on_the_results": {"notes": ["The remaining notes are on the crystal's structure and ground state.", "At its size, the gap in r²SCAN is typically 20 to 40% too narrow, by our tests, and can be under half the real one."]}, "run_times": {"this_property": ["Our DFT code, r²SCAN single point with Bader charges (12 atoms, 336 k-points): 17 s on 4 vCPUs (AMD EPYC)."]}}